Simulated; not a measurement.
{"formula": "SrMnO3", "space_group": "Pm-3m", "property": "magnetic ordering temperature, exchange couplings and magnons", "method": {"name": "r²SCAN linear response, with a classical Monte Carlo", "program": "The DFT code and UppASD 6.0.2"}, "notes": ["The spins are turned slightly, with all the electrons free to relax, and the energy is mapped on E = −Σ J e·e over pairs of unit vectors, so a positive J favours parallel spins.", "The magnons are from linear spin-wave theory without anisotropy.", "The response leaves out the U with which the crystal was relaxed.", "The Curie–Weiss temperature is much rougher than an ordering temperature, and can have the wrong sign where couplings compete.", "A coupling's neighbours are the number of such pairs that an atom of its first site has, on average.", "With the same couplings, quantum spins S would have mean-field and Curie–Weiss temperatures (S + 1)/S times as large as these classical ones.", "The remaining notes are on the crystal's structure and ground state.", "In our tests on oxides, the gap in r²SCAN with a U missed measured ones by 0.5 eV on average, and was about as often too wide as too narrow.", "r²SCAN+U can choose the wrong magnetic order, or give one to a crystal that really has none."], "structure": {"cell": {"a": 3.798}, "sites": [["Sr", "1a", 0, 0, 0], ["Mn", "1b", 0.5, 0.5, 0.5], ["O", "3c", 0, 0.5, 0.5]], "relaxed_in": "r²SCAN+U (U = 1.7 eV on Mn)", "starting_structure": "a calculated one from the Open Quantum Materials Database"}, "values": {"neel_temperature_K": 163, "mean_field_temperature_K": 272, "curie_weiss_temperature_K": -430, "model_keeps_the_order": true, "magnon_bandwidth_meV": 45, "fastest_magnon_speed_km_per_s": 14, "mean_spins_with_what_they_induce_μB": {"Mn": 2.92}, "chief_couplings": [{"pair": "Mn–Mn", "distance_Å": 3.8, "neighbours": 6, "spins": "opposed", "J_meV": -15.3}, {"pair": "Mn–Mn", "distance_Å": 5.37, "neighbours": 12, "spins": "parallel", "J_meV": -1.3}, {"pair": "Mn–Mn", "distance_Å": 7.6, "neighbours": 6, "spins": "parallel", "J_meV": -0.7}]}, "measured": ["Measured: Néel temperature 235 K (perovskite).", "Measured: Néel temperature 233 K (cubic perovskite)."], "ground_state": {"method": "r²SCAN+U", "program": "dft", "energy_above_hull_meV_per_atom": 40, "magnetic_order": "antiferromagnetic"}, "notes_on_the_results": {"notes": ["In this calculation it is an insulator.", "All of one atom's couplings add up to: Mn +70.2 meV. In such a sum each counts as positive where it favours this order. The model fades them out between 7 and 14 Å, and each sum is of the faded ones, though the chief couplings are given whole. In the model, parallel spins lie 91 meV per spin above this order, with the structure held.", "In the model this order is stable against every small turn, so no spiral, canting or other order lies lower.", "The response is on a k-mesh of 216 points, with a smearing of 0.05 eV.", "For Cr, Mn, Fe and Ni, r²SCAN's couplings are usually too strong (judging by Alaei et al., arXiv:2504.15764). Classical spins order too low, which partly hides that in the temperature.", "The remaining notes are on the crystal's structure and ground state.", "The crystal's relaxation began in space group R-3c with 10 atoms in the primitive cell, and ended within 0.03 Å of the higher symmetry of space group Pm-3m.", "The crystal lies 40 meV per atom above another structure of this formula, one from the Materials Project in space group C222_1."]}, "run_times": {"this_property": ["r²SCAN single point (10 atoms, 5×5×5 k-mesh, spin-polarised, light settings): 9 s on 4 vCPUs (Intel Xeon).", "r²SCAN single point with exchange couplings (10 atoms, 6×6×6 k-mesh, spin-polarised): 4.9 min on 4 vCPUs (Intel Xeon).", "UppASD, classical Heisenberg Monte Carlo temperature scan with the model's ground state and spin waves (2 spins and 202 couplings per cell, supercells of some thousands of spins): 95 s on 2 vCPUs (Intel Xeon).", "Together these used 23 vCPU-minutes."]}}